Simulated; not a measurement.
{"formula": "NiZr2Se6", "space_group": "C2/m", "property": "orbital make-up of the electronic states", "method": {"name": "r²SCAN+rVV10, with Löwdin's projections of the states", "program": "our DFT code", "known_error": "In our tests on 61 crystals, our DFT code and VASP agreed within 0.05 eV on a centre and 1 point on a share nine times in ten, but another choice of orbitals often changes a share by 10 to 60% of itself, and typically moves a centre by 0.1 eV, or by 0.3 for an early metal's d and 0.7 for a metal's p."}, "notes": ["Our DFT code projects the states on free atoms' orbitals, made orthogonal by Löwdin's method, and our own script averages over energy, so counts and shares are approximate.", "A shell's centre is the mean energy of the middle 80% of its filled states, over all its element's atoms, and its marks are the means around their 10% and 90% points. Its count includes its share of the bonds, so a formally empty shell has one too.", "Energies are from the Fermi level, and states are counted down to −12 eV, or −17 for Zr 4d and Se 4p. A shell may have gaps between its marks, so its centre is a mean and needn't be a level. Weight in a distant band can pull a mark far out, and the centre too.", "Densities of states are of both spins, and are converged to about 5%, except beside narrow peaks and in dips. Those at the Fermi level are averaged over about 0.1 eV, so beside a steep edge they take in its tail.", "The rest of the states lies in shells that aren't named, such as most elements' outer s, or in no orbital, as between the atoms. Most metals' empty p shells aren't projected on, so their neighbours' counts and shares take in part of that weight.", "These states are calculated without spin–orbit coupling, which would split Se 4p."], "structure": {"cell": {"a": 13.263, "b": 3.625, "c": 10.289, "beta": 122.1}, "sites": [["Ni", "2a", 0, 0, 0], ["Zr", "4i", 0.3224, 0, 0.7071], ["Se", "4i", -0.0007, 0, 0.2245], ["Se", "4i", 0.2021, 0, 0.1119], ["Se", "4i", 0.3503, 0, 0.457]], "relaxed_in": "r²SCAN+rVV10", "starting_structure": "a calculated one from the Alexandria database"}, "values": {"filled_shells": {"Ni 3d": {"electrons_per_atom": 8.8, "centre_eV": -1.65, "lower_mark_eV": -3.7, "upper_mark_eV": -0.5}, "Zr 4d": {"electrons_per_atom": 2.8, "centre_eV": null, "lower_mark_eV": null, "upper_mark_eV": -0.8}, "Se 4p": {"electrons_per_atom": 4.4, "centre_eV": -2.79, "lower_mark_eV": -4.8, "upper_mark_eV": -0.8}}, "states_at_the_fermi_level_per_eV_per_atom": 0.43, "mean_states_per_eV_per_atom_in_ranges_from_the_fermi_level": {"−1.5 to 0 eV": 0.91, "−0.3 to 0 eV": 0.44, "0 to 0.3 eV": 0.36, "0 to 1.5 eV": 0.25}, "shares_at_the_fermi_level_percent": {"Se 4p": 67, "Ni 3d": 17, "Zr 4d": 12, "the rest": 4}, "states_at_the_fermi_level_per_eV_per_atom_of_its_element": {"Ni 3d": 0.64, "Zr 4d": 0.24, "Se 4p": 0.43}}, "ground_state": {"method": "r²SCAN+rVV10", "program": "our DFT code", "energy_above_hull_meV_per_atom": 144, "magnetic_order": "none"}, "notes_on_the_results": {"notes": ["Part of Zr 4d lies far down, among the s bands, which pull its lower mark down to −9.4 eV, and can pull its centre too, which comes out at −2.94 eV, so neither is given as a value.", "Within 1.5 eV of the Fermi level the density of states, per eV and atom and averaged over about 0.1 eV, is highest (1.31) at −1.15 eV. Within 1.5 eV of the Fermi level it is lowest (0.12) at +0.85 eV."]}, "run_times": {"this_property": ["Our DFT code, r²SCAN+rVV10 single point with density of states (9 atoms, 10×10×10 k-mesh, 19×19×19 k-mesh for the density of states): 8.3 min on 16 vCPUs (Intel Xeon)."]}}